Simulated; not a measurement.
{"formula": "Rb2K2V2O7", "space_group": "C2/m", "property": "refractive index and optical absorption", "method": {"name": "r²SCAN by independent particles, moved to HSE06's gap, without excitons, local fields, phonons or spin–orbit coupling", "program": "dft", "known_error": "In our tests on 54 crystals with direct gaps over 1.2 eV, it missed the refractive index measured below the gap by 3% on average, while Abbe numbers were about a quarter too high, and absorption near the edge was often only half the measured."}, "notes": ["The onsets share the error of HSE06's gap. In our tests on 35 oxides of early transition metals to which it gave over 4 eV, HSE06's gap was always wider than the measured one, mostly an edge of absorption, by 1.0 eV on average.", "The remaining notes are on the crystal's structure and ground state.", "In a chromate or an alkali metal's vanadate, the gap in r²SCAN can be too wide, as four were by 15 to 23% in our tests."], "structure": {"cell": {"a": 10.415, "b": 6.255, "c": 7.39, "beta": 102.14}, "sites": [["Rb", "4i", 0.3271, 0, 0.2976], ["K", "2a", 0, 0, 0], ["K", "2c", 0, 0, 0.5], ["V", "4i", 0.3656, 0, 0.7991], ["O", "2b", 0, 0.5, 0], ["O", "4i", 0.2164, 0, 0.8531], ["O", "8j", 0.1139, 0.2799, 0.3227]], "relaxed_in": "r²SCAN", "starting_structure": "a calculated one, made by putting other elements into a structure from the Materials Project or the Crystallography Open Database and relaxing it with the learned potential PET-OMat"}, "values": {"refractive_index_at_long_wavelengths": 1.76, "electronic_permittivity": 3.09, "refractive_index_at_589_nm": 1.79, "refractive_index_at_589_nm_by_polarisation": {"at 37° from c": 1.72, "along b": 1.82, "at 25° from a": 1.83}, "birefringence_at_long_wavelengths": 0.105, "birefringence_at_589_nm": 0.11, "abbe_number": 30, "onset_of_direct_absorption_at_1_per_μm_eV": 5.18, "onset_above_band_gap_eV": 0.09, "onset_of_direct_absorption_at_10_per_μm_eV": 5.3, "direct_absorption_at_589_nm_per_μm": 0, "efficiency_of_an_ideal_solar_cell_0.5_μm_thick_by_direct_absorption_percent": 0.0}, "ground_state": {"method": "r²SCAN", "program": "dft", "energy_above_hull_meV_per_atom": 0, "magnetic_order": "none"}, "notes_on_the_results": {"notes": ["Every transition is moved up by 1.22 eV, which makes the least direct gap 5.18 eV, as in HSE06. The band gap in HSE06 is 5.09 eV, and without phonons nothing is absorbed between the two.", "The transition across r²SCAN's least direct gap, at Γ, is weak: its Kane energy 2|p|²/m is 0.47 eV, as a mean over polarisations. The first transition at that point whose mean Kane energy is 1 eV or more lies 1.16 eV higher.", "Some polarisation reaches 1 per μm at 5.18 eV, and at 5.29 eV all of them do, a spread of 0.11 eV. The first polarisation lies at 17° from c and the last at 35° from a, 84° apart.", "Up to 12 eV, the mean ε₂, smoothed by 0.1 eV, has 6 peaks, of which the lowest in energy and the most prominent are 4.4 at 5.6 eV, 4.0 at 6.6 eV, 5.0 at 8.4 eV and 5.0 at 9.9 eV."]}, "run_times": {"this_property": ["HSE06 single point with band energies (13 atoms, 3×3×3 k-mesh, bands at 5 k-points): 8 s on 16 vCPUs (AMD EPYC).", "r²SCAN single point with independent-particle optics (13 atoms, 72 k-points, 36-point k-mesh for the optics, 109 bands, k·p interpolation between the k-points): 1.7 min on 4 vCPUs (Intel Xeon).", "r²SCAN single point with independent-particle optics (13 atoms, 72 k-points, 1 k-point for the optics, 36 empty bands): 24 s on 4 vCPUs (Intel Xeon).", "Together these used 11 vCPU-minutes."]}}